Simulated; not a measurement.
{"formula": "Ni2TiGe", "space_group": "P6_3/mmc", "property": "optical response and colour of a metal", "method": {"name": "r²SCAN", "program": "dft", "known_error": "In our tests on 21 metals, its reflectance near 633 nm missed the measured one by 4 percentage points in the median, but by 19 to 28 in copper, TiN and AuAl₂, and in an earlier test by 38 in VN."}, "notes": ["The spectrum is that of independent particles, without local fields or spin–orbit coupling. The free electrons' damping isn't calculated, but taken as 0.1 eV. The transitions between bands are smeared by 0.1 eV, and their lifetimes, which would smooth peaks and dips, are left out.", "A reflectance is a flat surface's at normal incidence, and the colour is that of its mirror reflection in daylight. They and ε are means over polarisations. The film is free-standing and has that mean ε, and the sunlight is AM1.5G. The sphere is far smaller than the wavelength, and a value for a range is a mean over photon energy. The dip is the lowest clear local minimum from 390 to 750 nm, and its place is only rough.", "The lowest plasmon is taken as the first energy at which ε₁ rises through zero with an ε₂ under 2, or under 5 if that zero is sharp. The strongest peak of energy loss can lie far higher. Over 8 eV ε₁ often grazes zero, so the plasmon can be many eV wide, and another zero could have counted. Its energy hasn't been tested against measurement."], "structure": {"cell": {"a": 3.947, "c": 7.656}, "sites": [["Ni", "4f", "1/3", "2/3", 0.5869], ["Ti", "2c", "1/3", "2/3", 0.25], ["Ge", "2a", 0, 0, 0]], "relaxed_in": "r²SCAN", "starting_structure": "a guess, made by putting other elements into a known structure and scaling its cell"}, "values": {"unscreened_plasma_energy_of_free_electrons_eV": 3.17, "least_unscreened_plasma_energy_over_polarisations_eV": 2.05, "polarisation_of_plasmon_and_onset": "across c", "lowest_plasmon_eV": 16.4, "interband_onset_eV": null, "reflectance_percent": {"450 nm": 55, "550 nm": 55, "633 nm": 51, "650 nm": 49}, "permittivity_at_633_nm": {"ε1": 19, "ε2": 22}, "dip_in_reflectance": {"wavelength_nm": 720, "reflectance_percent": 45}, "interband_ε2": {"0.5 eV": 7.1, "0.75 eV": 16, "1 eV": 40, "1.25 eV": 23, "1.5 eV": 19, "2 eV": 24, "3 eV": 24, "5 eV": 9.2}, "colour_CIELAB": {"L*": 79, "a*": -2, "b*": 0, "C*": 2}, "sunlight_absorbed_by_an_opaque_piece_percent": 47, "daylight_through_a_10_nm_film_percent": 16, "width_of_hyperbolic_range_eV": 0.03, "absorption_of_a_small_sphere_in_water_um2_per_um3": {"400 to 700 nm": 8.5, "700 to 1350 nm": 4.3}, "mean_interband_ε2_from_800_to_2500_nm": 23}, "ground_state": {"method": "r²SCAN", "program": "dft", "energy_above_hull_meV_per_atom": 44, "magnetic_order": "none"}, "notes_on_the_results": {"notes": ["The free electrons' plasma energy is 3.17 eV (3.6 across c and 2.1 along c). The plasmon is given for light polarised across c, where the crystal conducts best. That polarisation's ε₁ first rises through zero at 0.55 eV, but with an ε₂ of 17 that is too damped to count as a plasmon. The lowest zero that is sharp, or has little loss, is the plasmon at 16.40 eV.", "Up to 8 eV, the mean ε₂ of the transitions between bands has local peaks of 42 at 1.0 eV and 28 at 2.2 eV. For light polarised across c, the ε₂ of the transitions between bands is already over 1 at 0.3 eV, the lowest energy that is looked at, so no onset is given. A clear window, in which it stays under 1 just above the plasmon, is looked for only where the plasmon lies under 5 eV.", "Between 0.5 and 5 eV, a small sphere of it in water absorbs with its most prominent peak at 1.64 eV, where its cross-section for each volume is 5.9 μm² per μm³ and ε is 8.9 + 16i for the polarisation that absorbs most. By 5 eV that cross-section has risen further, to 57. The sphere's plasmon needs ε₁ near −3.5 and a small ε₂.", "From 6.10 eV to 6.30 eV, ε₁ is negative for one polarisation and positive for another, and that is the widest of several such stretches. But to count as hyperbolic it has to be larger in size than ε₂ in both, and no such range is 0.05 eV wide. Within that stretch it comes nearest at 6.16 eV, where ε is −2.0 + 7.5i across c and 0.33 + 6.3i along c."]}, "run_times": {"this_property": ["r²SCAN single point with independent-particle optics (8 atoms, 726 k-points, 128 bands, k·p interpolation between the k-points): 82 s on 4 vCPUs (Intel Xeon)."]}}